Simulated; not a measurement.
{"series": "The ions of YCp₃₋ₙBrₙ, in the gas", "what_changes": "the number of Cp ligands that Br replaces, n", "about": "These values are gathered from the members' own records, and the series may have further members that aren't given here. A pair of members is compared in the methods that have both. The methods disagree on it if two put it in opposite orders, each by more than any stated margin, and it's otherwise too close to tell if one is within that margin. Signs are counted likewise. A percentage is null where the mean size is within the margin. Agreement between methods doesn't show that they're right.", "quantities": [{"quantity": "the vertical ionisation energy, in eV", "methods_and_checks": ["Single points in PySCF, in a triple-zeta basis with diffuse functions (quadruple zeta for CCSD(T)), on ωB97X-D3(BJ) structures, with a shared spin–orbit shift and, unless the value is vertical, zero-point energy. A member may never have been made. The check that follows covers only the members that are marked as within it. On 24 measured vertical ionisation energies of transition metals' compounds (d⁰ and d¹⁰ halides and oxides, metallocenes and two carbonyls), ωB97M-V is off by a mean of 0.22 eV (2.3%), which passes the limit of 5% that was set beforehand, as do its trends."], "members": [{"member": "YCp3", "ωB97M-V": 7.3, "PBE0-D3(BJ)": 6.92, "r²SCAN-D4": 6.78, "B2GP-PLYP-D3(BJ)": 7.02}, {"member": "YCp2Br", "ωB97M-V": 8.5, "PBE0-D3(BJ)": 8.08, "r²SCAN-D4": 7.89, "B2GP-PLYP-D3(BJ)": 8.26}, {"member": "YBr3", "ωB97M-V": 10.7, "PBE0-D3(BJ)": 10.15, "r²SCAN-D4": 9.91, "B2GP-PLYP-D3(BJ)": 10.47, "CCSD(T)": 10.74}], "agreement": {"margin": 0.05, "all methods": {"on_each_member's_sign": {"agree": 3, "disagree": 0}, "on_each_pair's_order": {"agree": 3, "disagree": 0}}, "PBE0-D3(BJ) against ωB97M-V": {"on_each_member's_sign": {"agree": 3, "disagree": 0}, "on_each_pair's_order": {"agree": 3, "disagree": 0}, "mean_difference": -0.45, "mean_absolute_difference_as_percent_of_the_mean_size": 5.1, "mean_absolute_difference_in_changes_between_members_as_percent_of_their_mean_size": 5.0}, "r²SCAN-D4 against ωB97M-V": {"on_each_member's_sign": {"agree": 3, "disagree": 0}, "on_each_pair's_order": {"agree": 3, "disagree": 0}, "mean_difference": -0.64, "mean_absolute_difference_as_percent_of_the_mean_size": 7.2, "mean_absolute_difference_in_changes_between_members_as_percent_of_their_mean_size": 7.9}, "B2GP-PLYP-D3(BJ) against ωB97M-V": {"on_each_member's_sign": {"agree": 3, "disagree": 0}, "on_each_pair's_order": {"agree": 3, "disagree": 0}, "mean_difference": -0.25, "mean_absolute_difference_as_percent_of_the_mean_size": 2.8, "mean_absolute_difference_in_changes_between_members_as_percent_of_their_mean_size": 1.5}}}, {"quantity": "the adiabatic ionisation energy, in eV", "methods_and_checks": ["Single points in PySCF, in a triple-zeta basis with diffuse functions (quadruple zeta for CCSD(T)), on ωB97X-D3(BJ) structures, with a shared spin–orbit shift and, unless the value is vertical, zero-point energy. A member may never have been made. Each ion has the lowest form that any start reached. Other isomers weren't searched for, and may lie lower. The check that follows covers only the members that are marked as within it. On 23 measured adiabatic ionisation energies of transition metals' compounds (small oxides, carbonyls, Cp compounds and three monofluorides), ωB97M-V is off by a mean of 0.22 eV (2.9%), which passes the limit of 5% that was set beforehand, as do its trends."], "members": [{"member": "YCp3", "ωB97M-V": 7.17, "PBE0-D3(BJ)": 6.82, "r²SCAN-D4": 6.69, "B2GP-PLYP-D3(BJ)": 6.92}, {"member": "YCp2Br", "ωB97M-V": 8.18, "PBE0-D3(BJ)": 7.96, "r²SCAN-D4": 7.82, "B2GP-PLYP-D3(BJ)": 8.16}, {"member": "YBr3", "ωB97M-V": 9.88, "PBE0-D3(BJ)": 9.69, "r²SCAN-D4": 9.66, "B2GP-PLYP-D3(BJ)": 9.87, "CCSD(T)": 10.0}], "agreement": {"margin": 0.05, "all methods": {"on_each_member's_sign": {"agree": 3, "disagree": 0}, "on_each_pair's_order": {"agree": 3, "disagree": 0}}, "PBE0-D3(BJ) against ωB97M-V": {"on_each_member's_sign": {"agree": 3, "disagree": 0}, "on_each_pair's_order": {"agree": 3, "disagree": 0}, "mean_difference": -0.253, "mean_absolute_difference_as_percent_of_the_mean_size": 3.0, "mean_absolute_difference_in_changes_between_members_as_percent_of_their_mean_size": 5.9}, "r²SCAN-D4 against ωB97M-V": {"on_each_member's_sign": {"agree": 3, "disagree": 0}, "on_each_pair's_order": {"agree": 3, "disagree": 0}, "mean_difference": -0.353, "mean_absolute_difference_as_percent_of_the_mean_size": 4.2, "mean_absolute_difference_in_changes_between_members_as_percent_of_their_mean_size": 9.6}, "B2GP-PLYP-D3(BJ) against ωB97M-V": {"on_each_member's_sign": {"agree": 3, "disagree": 0}, "on_each_pair's_order": {"agree": 3, "disagree": 0}, "mean_difference": -0.0933, "mean_absolute_difference_as_percent_of_the_mean_size": 1.1, "mean_absolute_difference_in_changes_between_members_as_percent_of_their_mean_size": 8.9}}}, {"quantity": "the adiabatic electron affinity, in eV", "methods_and_checks": ["Single points in PySCF, in a triple-zeta basis with diffuse functions (quadruple zeta for CCSD(T)), on ωB97X-D3(BJ) structures, with a shared spin–orbit shift and, unless the value is vertical, zero-point energy. A member may never have been made. Each ion has the lowest form that any start reached. Other isomers weren't searched for, and may lie lower. The check that follows covers only the members that are marked as within it. On 36 measured adiabatic electron affinities of transition metals' compounds (mostly oxides and carbonyls, with only two halides), ωB97M-V is off by a mean of 0.20 eV (9.8%), which passes the limit of 12% that was set beforehand, as do its trends."], "members": [{"member": "YCp3", "note": "YCp3⁻ holds its electron so weakly that more diffuse functions might bind it markedly more.", "ωB97M-V": 0.25, "PBE0-D3(BJ)": 0.35, "r²SCAN-D4": 0.48, "B2GP-PLYP-D3(BJ)": 0.32}, {"member": "YCp2Br", "ωB97M-V": 0.49, "PBE0-D3(BJ)": 0.6, "r²SCAN-D4": 0.71, "B2GP-PLYP-D3(BJ)": 0.55}, {"member": "YBr3", "ωB97M-V": 1.61, "PBE0-D3(BJ)": 1.68, "r²SCAN-D4": 1.73, "B2GP-PLYP-D3(BJ)": 1.65, "CCSD(T)": 1.7}], "agreement": {"margin": 0.05, "all methods": {"on_each_member's_sign": {"agree": 3, "disagree": 0}, "on_each_pair's_order": {"agree": 3, "disagree": 0}}, "PBE0-D3(BJ) against ωB97M-V": {"on_each_member's_sign": {"agree": 3, "disagree": 0}, "on_each_pair's_order": {"agree": 3, "disagree": 0}, "mean_difference": 0.0933, "mean_absolute_difference_as_percent_of_the_mean_size": 11.9, "mean_absolute_difference_in_changes_between_members_as_percent_of_their_mean_size": 2.9}, "r²SCAN-D4 against ωB97M-V": {"on_each_member's_sign": {"agree": 3, "disagree": 0}, "on_each_pair's_order": {"agree": 3, "disagree": 0}, "mean_difference": 0.19, "mean_absolute_difference_as_percent_of_the_mean_size": 24.3, "mean_absolute_difference_in_changes_between_members_as_percent_of_their_mean_size": 8.1}, "B2GP-PLYP-D3(BJ) against ωB97M-V": {"on_each_member's_sign": {"agree": 3, "disagree": 0}, "on_each_pair's_order": {"agree": 3, "disagree": 0}, "mean_difference": 0.0567, "mean_absolute_difference_as_percent_of_the_mean_size": 7.2, "mean_absolute_difference_in_changes_between_members_as_percent_of_their_mean_size": 2.2}}}, {"quantity": "the peak of the total cross section for ionisation by electrons, in Å²", "methods_and_checks": ["The binary-encounter-Bethe (BEB) model, on PySCF's Hartree–Fock orbitals with its threshold moved to DFT's ionisation energy, or on G₀W₀'s levels from ωB97X-D3(BJ). Both have core potentials beyond Ne. On 1 measured peak cross section of a transition metal's compound, BEB on Hartree–Fock's levels is off by 0.30 Å² (2.0%), but that is too few to judge."], "members": [{"member": "YCp3", "BEB on Hartree–Fock's levels": 36.7, "BEB on G₀W₀'s levels": 41.9}, {"member": "YCp2Br", "BEB on Hartree–Fock's levels": 29.1, "BEB on G₀W₀'s levels": 33.1}, {"member": "YBr3", "BEB on Hartree–Fock's levels": 15.6, "BEB on G₀W₀'s levels": 17.3}], "agreement": {"BEB on G₀W₀'s levels against BEB on Hartree–Fock's levels": {"on_each_member's_sign": {"agree": 3, "disagree": 0}, "on_each_pair's_order": {"agree": 3, "disagree": 0}, "mean_difference": 3.63, "mean_absolute_difference_as_percent_of_the_mean_size": 13.4, "mean_absolute_difference_in_changes_between_members_as_percent_of_their_mean_size": 16.6}}}, {"quantity": "the mean static electronic polarisability, in Å³", "methods_and_checks": ["ωB97M-V without its VV10 term, in PySCF, with all electrons in x2c-TZVPPall and diffuse functions. The polarisability is the electronic part alone, from the dipole in small static fields. The check that follows covers only the members that are marked as within it. On 16 measured polarisabilities (of hydrides, halides, three metallocenes and OsO4), ωB97M-V is off by a mean of 0.31 Å³ (3.6%), which passes the limit of 6% that was set beforehand, as do its trends."], "members": [{"member": "YCp3", "ωB97M-V": 27.9}, {"member": "YCp2Br", "ωB97M-V": 23.7}, {"member": "YBr3", "ωB97M-V": 15.4}]}]}